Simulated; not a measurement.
{"formula": "FeTi2O5", "space_group": "Cmcm", "property": "relaxed structure and formation energy", "method": {"name": "r²SCAN+U (U = 2.5 eV on Fe and 1.4 eV on Ti)", "program": "dft", "known_error": "On oxides and halides with a U in our tests, it missed measured formation enthalpies by 0.03 eV per atom and volumes by 1% on average. Its competing phases and elements may have used any of our builds. Put on one zero, their energies agreed within 0.13 meV per atom in nine of ten, but about one magnetic run in fifty ended in another state."}, "notes": ["A learned potential took the relaxation's first steps, and DFT finished it. No distortion of lower symmetry was looked for, except any that an order of spins or orbitals brings, so the crystal may be unstable against one.", "The hull is built from a list of measured and predicted phases of these elements, in the same method. Most of those were relaxed by a learned potential and then loosely by DFT, which in a few left the potential's cell as it was.", "The energies of the metals with a U, and of O₂, F₂ and Cl₂, each have a shift that is fitted to measured formation enthalpies.", "A label such as O1 counts that element's sites, in the structure's order.", "The formation energy is relative to Fe's fitted energy, Ti's fitted energy and O₂'s fitted energy.", "Its gap is called direct or indirect in the zone of the magnetic cell, which is twice as large as the crystal's primitive cell and folds its bands.", "In our tests on oxides, the gap in r²SCAN with a U missed measured ones by 0.5 eV on average, and was about as often too wide as too narrow.", "r²SCAN+U can choose the wrong magnetic order, or give one to a crystal that really has none."], "caution": "Some of these results are doubtful; see the notes after them.", "values": {"formation_energy_eV_per_atom": -2.857, "energy_above_hull_meV_per_atom": 2, "band_gap_eV": 1.46, "gap_is_direct": false, "least_direct_gap_eV": 1.5, "density_g_per_cm3": 4.14, "volume_Å3_per_atom": 11.62, "magnetic_order": "antiferromagnetic", "kind_of_order_is_decided_in_this_method": true, "net_moment_μB_per_formula_unit": 0.0, "dimensions_of_bonding": 3, "is_polar": false, "nearest_neighbours_Å": {"Ti–O": 1.82, "Fe–O": 2.01}, "neighbours": {"Fe": "6 O (2 at 2.01, 2 at 2.12 and 2 at 2.28 Å)", "Ti": "6 O at 1.82 to 2.17 Å [TiO₆ octahedron, uneven bonds, angles 76 to 106°]", "O1": "2 Ti at 1.99 Å and 2 Fe at 2.12 Å", "O2": "2 Ti at 1.82 and 2.00 Å and 1 Fe at 2.01 Å", "O3": "3 Ti (2 at 1.94 and 1 at 2.17 Å, the nearest two 149° apart) and 1 Fe at 2.28 Å"}, "shortest_distances_of_other_pairs_Å": {"Ti–Ti": 2.95, "Fe–Ti": 3.14, "Fe–Fe": 3.74}, "lowest_mixture_of_other_formulas": [{"formula": "FeTiO3", "space_group": "P-1", "share_of_atoms": 0.625, "formation_energy_eV_per_atom": -2.592, "structure_is_from": "the Materials Project"}, {"formula": "TiO2", "space_group": "I4_1/amd", "share_of_atoms": 0.375, "formation_energy_eV_per_atom": -3.301, "structure_is_from": "the Materials Project"}], "energy_above_that_mixture_meV_per_atom": 2}, "measured": ["The measured magnetic order is antiferromagnetic, by magnetisation and heat capacity, on a single crystal, at low temperature (Xu et al., arXiv:2405.19625, 2024).", "The measured Néel temperature is 41.8 K, with Fe and Ti partly mixed on their sites, by muon-spin rotation, on single crystals (Lang et al., arXiv:1906.06219, 2019).", "A real order can be non-collinear, or repeat over a longer distance than any of the few arrangements that are calculated.", "Measured: volume 11.62 Å³/atom (diffraction)."], "structure": {"cell": {"a": 3.738, "b": 9.823, "c": 10.126}, "sites": [["Fe", "4c", 0, 0.1923, 0.25], ["Ti", "8f", 0, 0.1337, 0.5665], ["O", "4c", 0, 0.7934, 0.25], ["O", "8f", 0, 0.0456, 0.1117], ["O", "8f", 0, 0.3138, 0.0583]], "relaxed_in": "r²SCAN+U (U = 2.5 eV on Fe and 1.4 eV on Ti)", "before_relaxation": {"source": "a calculated one from the Materials Project", "space_group": "Cmcm", "cell": {"a": 3.76, "b": 9.715, "c": 10.07}, "sites": [["Fe", "4c", 0, 0.1927, 0.25], ["Ti", "8f", 0, 0.1356, 0.5667], ["O", "4c", 0, 0.7901, 0.25], ["O", "8f", 0, 0.0467, 0.1136], ["O", "8f", 0, 0.314, 0.0595]]}}, "notes_on_the_results": {"notes": ["Through its 6 O, Fe shares edges with 6 Ti, and corners with 2 Fe (Fe–O–Fe 124°) and 2 Ti. Through its 6 O, Ti shares edges with 3 Fe and 3 Ti, and corners with 1 Fe and 3 Ti (Ti–O–Ti 138 to 149°).", "The TiO₂ in the mixture lies 8 meV per atom below its usual form, which is in space group P4_2/mnm (COD 9001681).", "Another structure of this formula, one from the Materials Project in space group P2_1, lies 9 meV per atom above the crystal.", "The relaxed crystal is itself among the listed phases, one from the Materials Project, and the Materials Project or the COD lists a sample in its space group.", "Occupations of the d shells' natural orbitals, out of 1 for each spin, with U = 2.5 eV on Fe and 1.4 eV on Ti: Fe, majority 1.00, 0.99 × 3, 0.98 and minority 0.95, 0.11, 0.08, 0.07, 0.04; Ti, majority 0.30, 0.28, 0.20, 0.17, 0.15 and minority 0.29, 0.28, 0.20, 0.15 × 2.", "The electrons with a U may settle in several states, and this is the lowest that a search found in this cell."]}, "run_times": {"relaxation_and_ground_state": ["r²SCAN+U single point, 15 runs: from 7 s (16 atoms, 48 k-points, light settings) to 88 s (32 atoms, 24 k-points, spin-polarised, light settings) on 4 vCPUs, summing to 5.5 min.", "r²SCAN+U single point, 3 runs (32 atoms, 54 k-points, spin-polarised, light settings): 14 to 28 s each on 16 vCPUs (AMD EPYC), summing to 56 s.", "r²SCAN+U single point (32 atoms, 96 k-points, spin-polarised): 4 s on one H100 GPU.", "r²SCAN+U search for the lowest filling of the orbitals, 2 runs (spin-polarised, light settings): 30 s (32 atoms, 8 k-points) and 1.8 min (16 atoms, 12 k-points) on 4 vCPUs (Intel Xeon).", "r²SCAN+U relaxation (16 atoms, 48 k-points, spin-polarised, 6 steps): 28 s on 4 vCPUs (Intel Xeon Platinum 8488C).", "r²SCAN+U relaxation (32 atoms, 96 k-points, spin-polarised, 5 steps): 5 s on one H100 GPU.", "r²SCAN+U single point with band energies (32 atoms, 96 k-points, bands at 76 k-points, spin-polarised): 4 s on one H100 GPU.", "r²SCAN+U single point with band energies (32 atoms, 96 k-points, bands at 11 k-points, spin-polarised): 73 s on 4 vCPUs (Intel Xeon Platinum 8488C).", "Together these used 53 vCPU-minutes and 13 s of an H100."]}}